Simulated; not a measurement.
{"formula": "KEu4F10", "space_group": "I4/m", "property": "Mössbauer parameters", "of": {"nucleus": "151Eu"}, "method": {"name": "r²SCAN", "program": "dft", "known_error": "In our tests its isomer shifts missed 26 measured ones by 1.3 mm/s on average, of a range of 14."}, "notes": ["The parameters are for atoms at rest. Velocities are for the γ ray of 21.54 keV. The coupling is eQVzz, for the ground level's tabulated quadrupole moment Q of +903 mb (Stone, IAEA, INDC(NDS)-0833, 2021).", "The isomer shift is against EuF₃, from the density at the nucleus by a straight line that is fitted to the measured shifts of 26 sites. It spreads the shifts of Eu(II) about half as widely again as they are measured. For Eu(III) it has held only in oxides and a fluoride. Beside Cl and Br, r²SCAN left that ion partly divalent, and its shift 4 mm/s too low. We haven't compared this nucleus's calculated couplings with measured ones.", "Spin–orbit coupling is left out, which can move the gradients at and beside Eu. In our tests it moved some heavy elements' by next to nothing, and Bi's in Bi₂Se₃ by over half.", "The gradients are those of the magnetic state, whose order, uneven filling of the orbitals or slight distortion can give a site a gradient or an asymmetry that the structure's symmetry forbids.", "In a metal, Eu that is really trivalent or of intermediate valence can come out too nearly divalent, with a shift that is several mm/s too low.", "The remaining notes are on the crystal's structure and ground state.", "r²SCAN puts Eu's filled 4f levels too high, which narrows the gap of a compound of divalent Eu or closes it, and its volume can be 5% too small.", "Without a U, r²SCAN can turn an insulating oxide or halide with moments into a metal.", "r²SCAN can choose the wrong magnetic order in a metal."], "caution": "The crystal's structure or ground state is in some doubt; see the notes after the results.", "structure": {"cell": {"a": 9.136, "c": 5.79}, "sites": [["K", "2a", 0, 0, 0], ["Eu", "8h", 0.2017, 0.3976, 0], ["F", "4d", 0, 0.5, 0.25], ["F", "16i", 0.1031, 0.2122, 0.2632]], "relaxed_in": "r²SCAN", "starting_structure": "a guess, made by putting other elements into another crystal's structure, and relaxing or resizing it with learned potentials"}, "values": {"sites": {"Eu": {"isomer_shift_mm_per_s": -11.3, "quadrupole_coupling_mm_per_s": 4.7, "Vzz_1e21_V_per_m2": 3.74, "asymmetry": 0.76, "Vzz_axis": "at right angles to c"}}}, "ground_state": {"method": "r²SCAN", "program": "dft", "energy_above_hull_meV_per_atom": 0, "magnetic_order": "ferromagnetic", "kind_of_order_is_decided_in_this_method": false}, "notes_on_the_results": {"notes": ["No hyperfine field is given, since in our tests at Eu and Gd its contact part was 3 to 8 times the whole measured field.", "The remaining notes are on the crystal's structure and ground state.", "The magnetic order is undecided, since the lowest states are too close to rank with confidence.", "The ground state's Fermi level lies less than 0.1 eV below a gap of about 1.5 eV, with 1 hole between them for every 15 atoms."]}, "run_times": {"this_property": ["r²SCAN single point with electric field gradients, 2 runs (15 atoms, spin-polarised): 19 s (360 k-points) and 39 s (768 k-points) on 16 vCPUs (AMD EPYC)."]}}